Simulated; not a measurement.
{"subject": "Diffusion of Sb along the coincidence interface of Cu(111) with Ta-terminated WC-type TaN(0001)", "series": ["Solutes and the host's own atoms diffusing along the coincidence interface of Cu(111) with Ta-terminated WC-type TaN(0001), in which the moving element changes", "Diffusion of Sb along interfaces of Cu (fcc), in which the liner or cap changes"], "method": "Plane-wave PAW r²SCAN, at a cutoff of 510 eV, with no spin–orbit coupling, zero-point energy, tunnelling or entropy. The periodic cell has 147 sites and one defect, 8.8 Å from its images. Its size is fixed, as are the atoms at its second interface, 14.7 Å away through the Cu and 11.0 Å on the other side. The perfect crystal's cell has 108 sites, and meshes that are about as dense. A learned potential proposed the defect's forms and the hops between them, some of several atoms at once, from 4.5 Å into the Cu, where heights are negative, to 1.0 Å beyond the interface. The guest wasn't tried on the sites of the TaN or inside that, where it may lie lower. An optimiser of ours then relaxed on r²SCAN's forces the forms that might be lowest, and the forms and saddles of the lowest routes, aiming at 0.03 eV/Å, on 6 k-points and with a Gaussian smearing of 0.25 eV. Those runs had no spin. It passed by those of the host's hops that the potential, corrected by the case's DFT results, put about 0.3 eV or more under their route's top. Hops in which atoms pass from site to site in a ring round the cell were left out. Each relaxed hop was traced from end to end, in steps that move no atom by more than about 1 Å, so a short one may have no points but its ends and its top. No frequencies were calculated. Each energy is a single point on 33 k-points, with a search for lower electronic states, extrapolated from a smearing of 0.15 eV. There the program solves a few k-points and interpolates to the rest, and the search's trials take a coarser mesh. The other methods are such single points on r²SCAN's deciding structures, on 33 k-points, scaled to their own volume of Cu: PBEsol (480 eV, lengths × 0.9964) and RPBE (480 eV, lengths × 1.0269). Lengths, charges and moments are r²SCAN's. A route is a chain of hops that carries Sb on without end, at least partly along the named direction, and its migration barrier is its highest point over that defect's lowest form. A guest and its vacancy or extra atom travel together, within about half the cell's width, so routes on which they part are left out. Each activation energy counts from the lowest state in its own cell, so where the interface binds the mover it can have a higher one than the crystal and still carry more. An activation energy adds the cost of forming that defect from the lowest state of Sb in the same cell, with the host's atoms taken from or given to the perfect crystal.", "known_errors": "In random cases without a gap, a second search, twice as hard and on another potential, changed the easiest direction's value by 0.03 eV on average (2% of the mean value), and by over 0.1 eV in 4 of 32, and the other direction's by 0.02 eV on average (1% of the mean value), and by over 0.1 eV in 3 of 32. In tests, mostly of metals' grain boundaries, a new search in a cell of about twice the area changed the easiest direction's value by 0.15 eV on average (8% of the mean value), and by over 0.1 eV in 7 of 12, and the other direction's by 0.13 eV on average (6% of the mean value), and by over 0.1 eV in 3 of 11. One ordered boundary or interface at 0 K isn't a real one, which is more disordered and has many routes.", "lab_check": "This sort missed its lab check, of activation energies along wires' interfaces. Differences between liners or caps were off by 0.39 eV, or 128% of their measured size. Real liners and caps are often amorphous, and ours are crystals.", "clean_interface": {"method": "r²SCAN", "surface_cells_of_wire_and_partner": [4, 3], "angle_between_their_shortest_lattice_vectors_deg": 30.0, "wire_strain_percent": 0, "partner_principal_strains_percent": [-0.6, -0.6], "wire_thickness_A": 14.7, "partner_thickness_A": 11.0, "wire_atoms_in_a_full_layer": 12, "wire_atoms_added_at_the_interface": 0, "wires_outer_layers": [{"atoms": 12, "spacing_from_the_partners_first_layer_A": 2.31}], "pairs_across_the_interface": {"Cu-N": {"shortest_A": 3.84}, "Cu-Ta": {"shortest_A": 2.54, "within_3.62_A": {"pairs_per_nm2": 54.2, "mean_A": 2.9}}}, "work_of_separation_J_m2": 3.86, "work_of_parting_one_layer_within_the_wire_J_m2": 3.1, "found_by": "learned potentials' searches over translations and the number of the wire's atoms, with the lowest forms relaxed in r²SCAN. The orientation and termination were chosen, and the interface was kept sharp."}, "doubts": ["Some of these results are doubtful; see the notes after them."], "in_the_perfect_crystal": [{"defect": "Sb on a site", "searched": {"PET-MAD": {"starts": 5, "forms": 1}, "r²SCAN": {"forms": 1}}, "forms": [{"form": "A", "Sb": {"neighbours_A": {"Cu": [2.62, 2.62, 2.62, 2.62, 2.62, 2.62, 2.62, 2.62, 2.62, 2.62, 2.62, 2.62]}, "next_atom_beyond_those_A": 3.6, "Voronoi_volume_A3": 12.7, "from_the_nearest_Cu_site_A": 0.0, "Bader_charge_e": 0.08}, "over_the_lowest_form_eV": {"r²SCAN": 0.0}}], "lowest_form_over_the_lowest_state_of_Sb_here_eV": {"r²SCAN": 0.0, "PBEsol": 0.0, "RPBE": 0.0}}, {"defect": "Sb in place of Cu, with one Cu vacancy", "searched": {"PET-MAD": {"starts": 20, "forms": 5, "paths": 9}, "r²SCAN": {"forms": 2, "paths": 2, "further_tops_looked_at": 1}}, "forms": [{"form": "A", "Sb": {"neighbours_A": {"Cu": [2.56, 2.56, 2.56, 2.56, 2.61, 2.61, 2.68, 2.68, 2.69, 2.69, 2.72]}, "next_atom_beyond_those_A": 3.44, "Voronoi_volume_A3": 14.0, "from_the_nearest_Cu_site_A": 0.18, "Bader_charge_e": 0.09}, "emptiest_Cu_site_before_it_was_emptied": {"neighbours_A": {"Cu": [2.53, 2.53, 2.53, 2.53, 2.53, 2.53, 2.53, 2.53, 2.53, 2.53, 2.53, 2.53]}, "next_atom_beyond_those_A": 3.58, "Voronoi_volume_A3": 11.4}, "nearest_atom_to_that_site_now_A": 2.34, "Sb_to_that_A": 2.34, "over_the_lowest_form_eV": {"r²SCAN": 0.0}}, {"form": "B", "Sb": {"neighbours_A": {"Cu": [2.61, 2.62, 2.62, 2.62, 2.62, 2.62, 2.62, 2.63, 2.63, 2.63, 2.63, 2.63]}, "next_atom_beyond_those_A": 3.58, "Voronoi_volume_A3": 12.8, "from_the_nearest_Cu_site_A": 0.02, "Bader_charge_e": 0.09}, "emptiest_Cu_site_before_it_was_emptied": {"neighbours_A": {"Cu": [2.53, 2.53, 2.53, 2.53, 2.53, 2.53, 2.53, 2.53, 2.53, 2.53, 2.53, 2.53]}, "next_atom_beyond_those_A": 3.58, "Voronoi_volume_A3": 11.4}, "nearest_atom_to_that_site_now_A": 2.43, "Sb_to_that_A": 4.36, "over_the_lowest_form_eV": {"r²SCAN": 0.42}}], "lowest_form_over_the_lowest_state_of_Sb_here_eV": {"r²SCAN": 0.73, "PBEsol": 0.84, "RPBE": 0.66}, "main_hops": [{"hop": 1, "between_forms": ["A", "A"], "atoms_that_move_A": [["Sb", 2.16]], "Sb_at_the_top": {"neighbours_A": {"Cu": [2.45, 2.45, 2.45, 2.45, 2.8, 2.8, 2.8, 2.8]}, "next_atom_beyond_those_A": 3.33, "Voronoi_volume_A3": 15.6, "Bader_charge_e": 0.16}, "top_over_its_two_ends_eV": {"r²SCAN": [0.56, 0.56]}, "top_over_the_lowest_form_eV": {"r²SCAN": 0.56}}, {"hop": 2, "between_forms": ["A", "B"], "atoms_that_move_A": [["Cu", 2.42]], "Cu_at_the_top": {"neighbours_A": {"Cu": [2.33, 2.34, 2.35, 2.36]}, "next_atom_beyond_those_A": 2.7, "Voronoi_volume_A3": 14.5, "Bader_charge_e": 0.08}, "top_over_its_two_ends_eV": {"r²SCAN": [0.89, 0.48]}, "top_over_the_lowest_form_eV": {"r²SCAN": 0.89}}], "lowest_route_in_any_direction": {"hops_in_a_repeat": 7, "repeat_A": 2.53, "highest_hop": 2, "migration_barrier_eV": {"r²SCAN": 0.89, "PBEsol": 0.89, "RPBE": 0.76}}}, {"defect": "Sb as an interstitial, or on a site beside an interstitial Cu atom", "not_calculated": "The learned potential put this defect's forms, and any routes that it found, over 1 eV above another's."}], "at_the_interface": [{"defect": "Sb on a site", "searched": {"PET-MAD": {"starts": 20, "forms": 4}, "r²SCAN": {"forms": 3}}, "forms": [{"form": "A", "Sb": {"height_A": -1.18, "neighbours_A": {"Cu": [2.48, 2.49, 2.49, 2.64, 2.64, 2.65, 2.74, 2.74, 2.74], "Ta": [2.89, 2.91, 2.91]}, "next_atom_beyond_those_A": 3.6, "Voronoi_volume_A3": 13.6, "from_the_nearest_Cu_site_A": 0.06, "Bader_charge_e": -0.24}, "over_the_lowest_form_eV": {"r²SCAN": 0.0}}], "lowest_form_over_the_lowest_state_of_Sb_here_eV": {"PBEsol": 0.0}}, {"defect": "Sb in place of Cu, with one Cu vacancy", "searched": {"PET-MAD": {"starts": 96, "forms": 59, "paths": 234}, "r²SCAN": {"forms": 12, "paths": 6, "further_tops_looked_at": 8}}, "forms": [{"form": "A", "Sb": {"height_A": -1.27, "neighbours_A": {"Cu": [2.52, 2.52, 2.52, 2.6, 2.6, 2.6], "Ta": [2.93, 2.93, 2.93]}, "next_atom_beyond_those_A": 3.47, "Voronoi_volume_A3": 15.7, "from_the_nearest_Cu_site_A": 0.15, "Bader_charge_e": -0.24}, "emptiest_Cu_site_before_it_was_emptied": {"height_A": -1.12, "neighbours_A": {"Cu": [2.36, 2.36, 2.36, 2.57, 2.57, 2.57, 2.7, 2.7, 2.7], "Ta": [2.82, 2.82, 2.82]}, "next_atom_beyond_those_A": 3.6, "Voronoi_volume_A3": 12.3}, "nearest_atom_to_that_site_now_A": 1.49, "Sb_to_that_A": 5.06, "host_atoms_well_off_their_sites": 3, "over_the_lowest_form_eV": {"r²SCAN": 0.0}}, {"form": "B", "Sb": {"height_A": -1.15, "neighbours_A": {"Cu": [2.52, 2.59, 2.59, 2.59, 2.6, 2.64, 2.86, 3.09], "Ta": [2.79, 2.8]}, "next_atom_beyond_those_A": 3.22, "Voronoi_volume_A3": 15.7, "from_the_nearest_Cu_site_A": 0.66, "Bader_charge_e": -0.23}, "emptiest_Cu_site_before_it_was_emptied": {"height_A": -1.16, "neighbours_A": {"Cu": [2.36, 2.48, 2.54, 2.54, 2.54, 2.55, 2.55, 2.61, 2.7], "Ta": [2.54]}, "next_atom_beyond_those_A": 3.12, "Voronoi_volume_A3": 12.6}, "nearest_atom_to_that_site_now_A": 1.69, "Sb_to_that_A": 1.69, "over_the_lowest_form_eV": {"r²SCAN": 0.1}}, {"form": "C", "Sb": {"height_A": -1.2, "neighbours_A": {"Cu": [2.5, 2.52, 2.64, 2.64, 2.68, 2.7, 2.72, 2.85], "Ta": [2.71, 2.97]}, "next_atom_beyond_those_A": 3.17, "Voronoi_volume_A3": 15.3, "from_the_nearest_Cu_site_A": 0.29, "Bader_charge_e": -0.23}, "emptiest_Cu_site_before_it_was_emptied": {"height_A": -1.16, "neighbours_A": {"Cu": [2.36, 2.48, 2.54, 2.54, 2.54, 2.55, 2.55, 2.61, 2.7], "Ta": [2.54]}, "next_atom_beyond_those_A": 3.12, "Voronoi_volume_A3": 12.6}, "nearest_atom_to_that_site_now_A": 1.64, "Sb_to_that_A": 2.7, "over_the_lowest_form_eV": {"r²SCAN": 0.41}}, {"form": "D", "Sb": {"height_A": -2.97, "neighbours_A": {"Cu": [2.55, 2.58, 2.58, 2.58, 2.61, 2.63, 2.66, 2.69, 2.74, 2.79, 2.8, 3.09]}, "next_atom_beyond_those_A": 3.43, "Voronoi_volume_A3": 14.1, "from_the_nearest_Cu_site_A": 0.39, "Bader_charge_e": 0.09}, "emptiest_Cu_site_before_it_was_emptied": {"height_A": -1.16, "neighbours_A": {"Cu": [2.36, 2.48, 2.54, 2.54, 2.54, 2.55, 2.55, 2.61, 2.7], "Ta": [2.54]}, "next_atom_beyond_those_A": 3.12, "Voronoi_volume_A3": 12.6}, "nearest_atom_to_that_site_now_A": 1.62, "Sb_to_that_A": 2.3, "over_the_lowest_form_eV": {"r²SCAN": 0.46}}, {"form": "E", "Sb": {"height_A": -1.38, "neighbours_A": {"Cu": [2.49, 2.53, 2.57, 2.6, 2.64, 2.68, 2.83, 2.92], "Ta": [2.77]}, "next_atom_beyond_those_A": 3.17, "Voronoi_volume_A3": 15.8, "from_the_nearest_Cu_site_A": 0.62, "Bader_charge_e": -0.08}, "emptiest_Cu_site_before_it_was_emptied": {"height_A": -3.23, "neighbours_A": {"Cu": [2.49, 2.49, 2.49, 2.53, 2.53, 2.53, 2.54, 2.54, 2.54, 2.57, 2.57, 2.57]}, "next_atom_beyond_those_A": 3.58, "Voronoi_volume_A3": 11.5}, "nearest_atom_to_that_site_now_A": 2.06, "Sb_to_that_A": 2.06, "over_the_lowest_form_eV": {"r²SCAN": 0.69}}, {"form": "F", "Sb": {"height_A": -1.2, "neighbours_A": {"Cu": [2.47, 2.56, 2.61, 2.62, 2.65, 2.66, 2.68, 2.72, 2.75], "Ta": [2.69]}, "next_atom_beyond_those_A": 3.06, "Voronoi_volume_A3": 14.0, "from_the_nearest_Cu_site_A": 0.17, "Bader_charge_e": -0.19}, "emptiest_Cu_site_before_it_was_emptied": {"height_A": -3.24, "neighbours_A": {"Cu": [2.48, 2.49, 2.51, 2.52, 2.52, 2.53, 2.54, 2.54, 2.54, 2.57, 2.57, 2.61]}, "next_atom_beyond_those_A": 3.43, "Voronoi_volume_A3": 11.5}, "nearest_atom_to_that_site_now_A": 2.31, "Sb_to_that_A": 3.7, "over_the_lowest_form_eV": {"r²SCAN": 1.12}}], "lowest_form_over_the_lowest_state_of_Sb_here_eV": {"r²SCAN": 0.0, "PBEsol": 0.12, "RPBE": 0.0}, "main_hops": [{"hop": 1, "between_forms": ["E", "D"], "atoms_that_move_A": [["Sb", 1.8]], "Sb_at_the_top": {"height_A": -1.97, "neighbours_A": {"Cu": [2.49, 2.49, 2.53, 2.55, 2.58, 2.68, 2.82, 2.91]}, "next_atom_beyond_those_A": 3.21, "Voronoi_volume_A3": 15.8, "Bader_charge_e": 0.06}, "top_over_its_two_ends_eV": {"r²SCAN": [0.21, 0.45]}, "top_over_the_lowest_form_eV": {"r²SCAN": 0.9}}, {"hop": 2, "between_forms": ["E", "one that isn't listed"], "atoms_that_move_A": [["Cu", 2.98]], "Cu_at_the_top": {"height_A": -2.18, "neighbours_A": {"Cu": [2.28, 2.39, 2.41, 2.54, 2.62, 2.66], "Sb": [2.47]}, "next_atom_beyond_those_A": 2.95, "Voronoi_volume_A3": 14.4, "Bader_charge_e": 0.01}, "top_over_the_lowest_form_eV": {"r²SCAN": 1.27}}, {"hop": 3, "between_forms": ["F", "C"], "atoms_that_move_A": [["Cu", 2.24]], "Cu_at_the_top": {"height_A": -2.02, "neighbours_A": {"Cu": [2.29, 2.38, 2.4, 2.47, 2.6, 2.78, 2.89], "Sb": [2.7]}, "next_atom_beyond_those_A": 3.1, "Voronoi_volume_A3": 14.7, "Bader_charge_e": 0.02}, "top_over_its_two_ends_eV": {"r²SCAN": [0.2, 0.92]}, "top_over_the_lowest_form_eV": {"r²SCAN": 1.32}}], "lowest_route_along_[-101]": {"hops_in_a_repeat": 23, "repeat_A": {"[-101]": 2.53, "[1-21]": 4.38}, "highest_hop": 3, "migration_barrier_eV": {"r²SCAN": 1.32, "PBEsol": 1.3, "RPBE": 1.14}}, "lowest_route_along_[1-21]": {"hops_in_a_repeat": 23, "repeat_A": {"[-101]": 2.53, "[1-21]": 4.38}, "highest_hop": 3, "migration_barrier_eV": {"r²SCAN": 1.32, "PBEsol": 1.3, "RPBE": 1.14}}}, {"defect": "Sb as an interstitial, or on a site beside an interstitial Cu atom", "not_calculated": "The learned potential put this defect's forms, and any routes that it found, over 1 eV above another's."}], "result": {"in the perfect crystal": {"carried_in_r²SCAN_by": "Sb in place of Cu, with one Cu vacancy", "activation_energy_eV": {"r²SCAN": 1.63, "PBEsol": 1.73, "RPBE": 1.42}}, "along [-101]": {"carried_in_r²SCAN_by": "Sb in place of Cu, with one Cu vacancy", "activation_energy_eV": {"r²SCAN": 1.32, "PBEsol": 1.42, "RPBE": 1.14}}, "along [1-21]": {"carried_in_r²SCAN_by": "Sb in place of Cu, with one Cu vacancy", "activation_energy_eV": {"r²SCAN": 1.32, "PBEsol": 1.42, "RPBE": 1.14}}, "segregation_energy_eV_negative_if_bound": {"r²SCAN": -0.22, "PBEsol": -0.18, "RPBE": -0.28}, "easiest_top_over_the_lowest_state_in_the_perfect_crystal_eV": {"r²SCAN": 1.1, "PBEsol": 1.24, "RPBE": 0.85}, "easiest_direction_less_the_perfect_crystal_eV": {"r²SCAN": -0.3, "PBEsol": -0.32, "RPBE": -0.28}, "agreement": "The methods agree on the sign. In r²SCAN, PBEsol and RPBE the activation energy is lower along the interface. They span 0.04 eV, or 12% of the largest.", "with_the_segregation_energy_counted": {"about": "That difference plus the segregation energy is the change in the activation energy of the flux of Sb, while it's dilute and in equilibrium with the perfect crystal. A strongly bound one soon fills its sites, and then gains less.", "easiest_direction_less_the_perfect_crystal_eV": {"r²SCAN": -0.53, "PBEsol": -0.5, "RPBE": -0.56}, "agreement": "The methods agree on the sign. In r²SCAN, PBEsol and RPBE that flux has a lower activation energy along the interface. They span 0.06 eV, or 11% of the largest."}, "log10_rates": {"about": "The common logarithm of (kT/h) exp(−E/kT), per second, with that activation energy as E. The prefactor is assumed, and entropies and correlation are left out, so it may be off by a few powers of ten.", "at_100_C": {"easiest direction": {"r²SCAN": -4.9, "PBEsol": -6.3, "RPBE": -2.5, "spread": 3.8}, "perfect crystal": {"r²SCAN": -9.1, "PBEsol": -10.5, "RPBE": -6.3, "spread": 4.2}}, "at_400_C": {"easiest direction": {"r²SCAN": 3.3, "PBEsol": 2.5, "RPBE": 4.6, "spread": 2.1}, "perfect crystal": {"r²SCAN": 0.9, "PBEsol": 0.2, "RPBE": 2.5, "spread": 2.3}}}}, "structures": {"of": "Sb in place of Cu, with one Cu vacancy, at the interface, relaxed in r²SCAN", "cell_A": [[7.5849, 4.3791, 0.0], [-7.5849, 4.3791, 0.0], [0.0, 0.0, 25.7241]], "interface_at_z_A": 12.86, "symbols": "N N N Ta Ta Ta N N N Ta Ta Ta N N N Ta Ta Ta Cu Cu Cu Cu Cu Cu Cu Cu Cu Cu Cu Cu Ta Ta Ta N N N Ta Ta Ta N N N Ta Ta Ta Ta Ta Ta N N N Ta Ta Ta N N N Ta Ta Ta Ta Ta Ta N N N Ta Ta Ta N N N Ta Ta Ta Cu Cu Cu Cu Cu Cu Cu Cu Cu Cu Cu Cu Cu Cu Cu Cu Cu Cu Cu Cu Cu Cu Cu Cu Cu Cu Cu Cu Cu Cu Cu Cu Cu Cu Cu Cu Cu Cu Cu Cu Cu Cu Cu Cu Cu Cu Cu Cu Cu Cu Cu Cu Cu Cu Cu Cu Cu Cu Cu Cu Cu Cu Cu Cu Cu Cu Cu Cu Cu Cu Sb", "lowest_form_A": [[2.48, 4.38, 21.23], [2.49, 1.46, 21.23], [-0.05, 2.93, 21.23], [1.62, 0.02, 22.7], [4.19, 1.46, 22.7], [1.63, 2.9, 22.7], [-0.05, 8.76, 21.23], [-0.04, 5.84, 21.23], [-2.58, 7.31, 21.23], [-0.9, 4.4, 22.7], [1.66, 5.84, 22.7], [-0.9, 7.28, 22.7], [5.01, 8.76, 21.23], [5.01, 5.84, 21.23], [2.48, 7.31, 21.23], [4.15, 4.4, 22.7], [6.72, 5.84, 22.7], [4.15, 7.28, 22.7], [0.8, 1.46, 24.98], [-0.38, 3.5, 25.01], [2.15, 3.8, 25.01], [3.15, 1.46, 25.01], [-1.73, 5.84, 24.98], [-2.91, 7.88, 25.01], [-0.38, 8.18, 25.01], [0.62, 5.84, 25.01], [3.32, 5.84, 24.98], [2.14, 7.88, 25.01], [4.68, 8.18, 25.01], [5.68, 5.84, 25.01], [1.66, -0.01, 13.97], [4.2, 1.47, 14.04], [1.64, 2.94, 13.97], [2.47, 4.38, 15.49], [2.48, 1.47, 15.46], [-0.06, 2.92, 15.46], [1.64, 0.01, 16.9], [4.16, 1.46, 16.92], [1.64, 2.92, 16.9], [5.01, 0.0, 18.36], [2.48, 1.46, 18.35], [-0.05, 2.92, 18.35], [1.64, 0.0, 19.8], [4.17, 1.46, 19.81], [1.64, 2.92, 19.8], [-0.91, 4.4, 14.04], [1.64, 5.85, 14.05], [-0.9, 7.27, 14.04], [-0.04, 8.76, 15.46], [-0.05, 5.84, 15.51], [-2.57, 7.3, 15.51], [-0.89, 4.38, 16.92], [1.64, 5.84, 16.92], [-0.89, 7.3, 16.92], [2.48, 4.38, 18.36], [-0.05, 5.84, 18.36], [-2.58, 7.3, 18.36], [-0.89, 4.38, 19.81], [1.64, 5.84, 19.81], [-0.89, 7.3, 19.81], [4.16, 4.38, 14.05], [6.68, 5.83, 13.97], [4.17, 7.3, 14.05], [5.01, 8.76, 15.51], [5.01, 5.84, 15.49], [2.48, 7.31, 15.49], [4.17, 4.38, 16.92], [6.7, 5.84, 16.9], [4.17, 7.3, 16.92], [7.54, 4.38, 18.35], [5.01, 5.84, 18.36], [2.48, 7.3, 18.36], [4.17, 4.38, 19.81], [6.7, 5.84, 19.8], [4.17, 7.3, 19.81], [2.03, 0.7, 1.36], [0.84, 2.92, 1.36], [3.33, 2.92, 1.35], [4.57, 0.77, 1.36], [3.32, 0.0, 3.42], [2.07, 2.19, 3.41], [-0.47, 2.2, 3.41], [0.78, -0.0, 3.41], [0.8, 1.46, 5.44], [-0.48, 3.66, 5.47], [2.07, 3.65, 5.47], [3.33, 1.47, 5.47], [2.06, 0.73, 7.49], [0.8, 2.92, 7.49], [3.36, 2.94, 7.53], [4.58, 0.75, 7.58], [3.27, 0.02, 9.64], [2.1, 2.24, 9.48], [-0.53, 2.2, 9.48], [0.82, -0.06, 9.48], [2.7, 4.5, 11.9], [3.24, 2.07, 11.72], [-0.96, 3.27, 11.72], [-0.5, 5.08, 1.36], [-1.69, 7.29, 1.36], [0.8, 7.3, 1.35], [2.05, 5.15, 1.36], [0.8, 4.38, 3.42], [-0.46, 6.56, 3.43], [-2.99, 6.58, 3.43], [-1.75, 4.38, 3.43], [-1.73, 5.84, 5.5], [-2.98, 8.04, 5.49], [-0.47, 8.02, 5.47], [0.8, 5.82, 5.49], [-0.47, 5.1, 7.58], [-1.72, 7.3, 7.58], [0.79, 7.26, 7.53], [2.07, 5.08, 7.57], [0.81, 4.33, 9.64], [-0.48, 6.55, 9.66], [-2.97, 6.58, 9.66], [-1.75, 4.4, 9.66], [0.11, 7.8, 11.72], [0.5, 5.37, 11.8], [-1.73, 5.84, 11.76], [-2.44, 8.01, 11.8], [4.56, 5.08, 1.36], [3.36, 7.29, 1.36], [5.85, 7.3, 1.35], [7.1, 5.15, 1.36], [5.85, 4.38, 3.42], [4.59, 6.57, 3.43], [2.06, 6.57, 3.43], [3.32, 4.38, 3.43], [3.32, 5.84, 5.51], [2.05, 8.02, 5.47], [4.57, 8.04, 5.5], [5.85, 5.85, 5.47], [4.61, 5.14, 7.57], [3.29, 7.31, 7.57], [5.82, 7.32, 7.53], [7.12, 5.11, 7.49], [5.89, 4.42, 9.64], [4.54, 6.65, 9.64], [2.02, 6.48, 9.64], [3.42, 4.39, 9.64], [4.33, 8.52, 11.8], [4.8, 5.97, 11.9], [2.48, 7.05, 11.9], [0.8, 1.46, 11.59]], "top_of_the_easiest_route_A": [[2.48, 4.38, 21.23], [2.49, 1.46, 21.23], [-0.05, 2.93, 21.23], [1.62, 0.02, 22.7], [4.19, 1.46, 22.7], [1.63, 2.9, 22.7], [-0.05, 8.76, 21.23], [-0.04, 5.84, 21.23], [-2.58, 7.31, 21.23], [-0.9, 4.4, 22.7], [1.66, 5.84, 22.7], [-0.9, 7.28, 22.7], [5.01, 8.76, 21.23], [5.01, 5.84, 21.23], [2.48, 7.31, 21.23], [4.15, 4.4, 22.7], [6.72, 5.84, 22.7], [4.15, 7.28, 22.7], [0.8, 1.46, 24.98], [-0.38, 3.5, 25.01], [2.15, 3.8, 25.01], [3.15, 1.46, 25.01], [-1.73, 5.84, 24.98], [-2.91, 7.88, 25.01], [-0.38, 8.18, 25.01], [0.62, 5.84, 25.01], [3.32, 5.84, 24.98], [2.14, 7.88, 25.01], [4.68, 8.18, 25.01], [5.68, 5.84, 25.01], [1.69, -0.02, 13.99], [4.21, 1.41, 14.06], [1.66, 2.84, 14.08], [2.52, 4.34, 15.48], [2.51, 1.42, 15.5], [-0.03, 2.89, 15.5], [1.66, -0.03, 16.91], [4.19, 1.44, 16.92], [1.66, 2.9, 16.93], [5.03, -0.02, 18.36], [2.5, 1.44, 18.36], [-0.03, 2.9, 18.36], [1.65, -0.01, 19.81], [4.17, 1.45, 19.81], [1.65, 2.91, 19.81], [-0.86, 4.37, 14.02], [1.69, 5.8, 14.06], [-0.84, 7.25, 14.04], [-0.02, 8.73, 15.49], [-0.01, 5.81, 15.5], [-2.55, 7.27, 15.48], [-0.87, 4.35, 16.92], [1.66, 5.81, 16.92], [-0.87, 7.28, 16.92], [2.5, 4.36, 18.36], [-0.03, 5.82, 18.36], [-2.56, 7.29, 18.36], [-0.88, 4.37, 19.81], [1.65, 5.83, 19.81], [-0.88, 7.29, 19.81], [4.24, 4.34, 13.92], [6.73, 5.8, 14.03], [4.21, 7.24, 14.04], [5.04, 8.72, 15.5], [5.04, 5.79, 15.47], [2.51, 7.27, 15.49], [4.19, 4.35, 16.9], [6.72, 5.81, 16.92], [4.19, 7.27, 16.92], [7.56, 4.36, 18.36], [5.02, 5.82, 18.36], [2.5, 7.28, 18.36], [4.18, 4.37, 19.8], [6.7, 5.83, 19.81], [4.18, 7.29, 19.81], [1.98, 0.79, 1.36], [0.79, 3.0, 1.36], [3.28, 3.0, 1.35], [4.52, 0.85, 1.36], [3.22, 0.16, 3.42], [1.97, 2.34, 3.42], [-0.56, 2.35, 3.41], [0.68, 0.15, 3.42], [0.66, 1.68, 5.46], [-0.6, 3.88, 5.48], [1.92, 3.87, 5.47], [3.18, 1.69, 5.49], [1.88, 1.01, 7.54], [0.63, 3.2, 7.53], [3.16, 3.21, 7.56], [4.39, 1.04, 7.57], [3.09, 0.37, 9.64], [1.89, 2.51, 9.58], [-0.69, 2.5, 9.52], [0.54, 0.36, 9.54], [2.85, 1.61, 11.87], [0.43, 1.72, 11.72], [-0.88, 3.75, 11.54], [-0.55, 5.16, 1.36], [-1.75, 7.38, 1.37], [0.74, 7.38, 1.35], [1.99, 5.23, 1.35], [0.7, 4.54, 3.41], [-0.57, 6.72, 3.42], [-3.09, 6.73, 3.43], [-1.84, 4.53, 3.43], [-1.88, 6.06, 5.5], [-3.14, 8.26, 5.49], [-0.62, 8.25, 5.47], [0.65, 6.06, 5.46], [-0.68, 5.42, 7.55], [-1.94, 7.59, 7.58], [0.57, 7.58, 7.53], [1.86, 5.4, 7.49], [0.5, 4.73, 9.56], [-0.78, 6.95, 9.67], [-2.01, 4.81, 9.62], [-0.89, 8.41, 11.73], [0.38, 6.17, 11.78], [-1.95, 6.03, 11.87], [-3.21, 7.64, 10.84], [4.51, 5.17, 1.36], [3.31, 7.38, 1.36], [5.8, 7.38, 1.35], [7.05, 5.23, 1.35], [5.75, 4.54, 3.42], [4.49, 6.72, 3.41], [1.96, 6.73, 3.41], [3.22, 4.53, 3.42], [3.18, 6.07, 5.46], [1.91, 8.25, 5.48], [4.44, 8.26, 5.48], [5.71, 6.08, 5.46], [4.42, 5.43, 7.5], [3.13, 7.6, 7.55], [5.66, 7.62, 7.54], [6.93, 5.4, 7.47], [5.64, 4.8, 9.54], [4.37, 6.98, 9.65], [1.78, 6.89, 9.53], [3.14, 4.82, 9.49], [4.28, 8.45, 11.75], [5.37, 6.05, 11.78], [3.0, 6.38, 11.77], [1.6, 8.27, 11.5], [1.95, 4.09, 11.68]]}, "notes_on_the_results": {"doubts": ["For Sb in place of Cu, with one Cu vacancy, at the interface: in this narrow cell it can travel through its periodic image, by a closed row of displaced atoms or by leaving a part of itself behind, which is no lone defect's route. Such forms, and the hops whose proposed paths do so, were set aside. ", "For Sb in place of Cu, with one Cu vacancy, at the interface: at its highest point in either direction the two sides have sheared by 0.4 Å, which one defect couldn't do to a wide interface, so that barrier may depend on the cell's width."]}, "run_times": ["search for forms and paths on the learned potential PET-MAD, 19 runs (107 to 147 atoms): 2 to 4,158 s each on 8 vCPUs (AMD EPYC, Intel Xeon).", "search for forms and paths on the learned potential PET-MAD, 3 runs (146 to 148 atoms): 940 to 3,564 s each on 16 vCPUs (AMD EPYC, Intel Xeon).", "force constants on the learned potential PET-MAD, from which DFT's optimiser starts, 11 runs (146 to 147 atoms): 41 to 289 s each on 8 vCPUs (AMD EPYC, Intel Xeon).", "r²SCAN relaxations of forms, paths and saddles in the DFT code, 14 runs (146 to 147 atoms): 13 to 255 s each on one H100.", "r²SCAN single point, with a search for lower electronic states, in the DFT code, 16 runs (107 to 147 atoms): 36 to 72 s each on one H100.", "PBEsol stresses of the perfect crystal, for its lattice, in the DFT code (1 atoms): 4 s on 16 vCPUs (AMD EPYC).", "PBEsol single point, with a search for lower electronic states, in the DFT code, 8 runs (107 to 147 atoms): 22 to 38 s each on one H100.", "RPBE stresses of the perfect crystal, for its lattice, in the DFT code (1 atoms): 5 s on 16 vCPUs (AMD EPYC).", "RPBE single point, with a search for lower electronic states, in the DFT code, 8 runs (107 to 147 atoms): 24 to 39 s each on one H100.", "r²SCAN single point, with a search for lower electronic states, in the DFT code (147 atoms): 59 s on one H200.", "PBEsol single point, with a search for lower electronic states, in the DFT code (147 atoms): 34 s on one H200.", "RPBE single point, with a search for lower electronic states, in the DFT code (147 atoms): 35 s on one H200.", "r²SCAN relaxations of forms, paths and saddles in the DFT code, 5 runs (107 to 108 atoms): 266 to 472 s each on 8 vCPUs (AMD EPYC 9755)."]}